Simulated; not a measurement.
{"material": "amorphous Ni₆₀Hf₃₁Ta₉", "nominal_atomic_percent": {"Hf": 31.0, "Ni": 60.0, "Ta": 9.0}, "how_its_cells_were_made": "The learned potential PET-MAD-S 1.6 cooled 6 melts of about 99 atoms (starting temperature 2200 to 2400 K) at 17 to 19 K/ps, with its pressure corrected to DFT's, to 45% of their starting temperature, and then to 300 K in a few ps. VASP, in r²SCAN at one k-point, without spin, then relaxed each glass's atoms and volume at 0 K. So fast a quench leaves more disorder than a real glass has, and the composition may really crystallise or unmix.", "cell": "Number 6 of 6. One cell's values scatter about the glass's.", "atoms_in_the_cell": {"Hf": 31, "Ni": 61, "Ta": 10}, "structure": {"method": "A learned potential's quench, relaxed in r²SCAN by VASP.", "cubic_cell_side_angstrom": 11.387, "positions_angstrom": {"Hf": [[11.14, 2.44, 6.82], [5.71, 1.3, 5.26], [5.23, 5.78, 7.49], [2.66, 1.57, 7.79], [3.65, 9.29, 4.67], [4.92, 3.47, 3.05], [5.96, 8.65, 8.33], [8.8, 0.86, 4.66], [1.76, 10.84, 2.93], [0.57, 2.97, 2.06], [8.07, 2.16, 7.47], [8.34, 5.95, 6.16], [2.63, 9.74, 8.03], [8.68, 6.16, 9.73], [10.4, 5.35, 3.57], [7.14, 1.15, 2.01], [3.12, 5.91, 10.85], [8.25, 9.06, 5.38], [8.42, 10.63, 8.97], [11.19, 10.65, 10.42], [2.48, 2.72, 11.08], [2.43, 9.12, 0.07], [7.66, 4.63, 2.31], [5.45, 8.37, 0.07], [2.21, 4.44, 6.4], [6.91, 2.02, 10.35], [6.23, 7.73, 2.94], [8.61, 9.41, 0.71], [11.28, 7.14, 0.19], [4.32, 0.28, 0.75], [3.76, 6.29, 4.29]], "Ni": [[3.58, 0.05, 6.0], [8.94, 0.58, 11.2], [10.44, 6.79, 7.86], [5.37, 9.87, 6.31], [9.86, 0.08, 6.84], [2.79, 6.25, 8.33], [9.94, 1.35, 9.03], [4.29, 0.28, 3.37], [5.09, 4.13, 10.05], [3.89, 7.79, 6.75], [0.31, 3.48, 4.62], [1.02, 7.84, 9.31], [2.39, 4.28, 3.73], [6.76, 3.93, 6.19], [7.7, 6.83, 0.84], [3.81, 7.94, 9.47], [3.65, 7.04, 1.71], [7.3, 2.92, 4.15], [6.03, 7.6, 5.57], [7.21, 4.31, 8.68], [7.33, 4.43, 11.19], [8.45, 10.17, 3.07], [7.63, 8.34, 10.1], [6.26, 10.16, 1.87], [3.15, 4.48, 1.49], [9.24, 3.65, 5.46], [10.46, 10.25, 4.62], [9.01, 2.67, 1.06], [1.07, 8.89, 4.95], [4.04, 9.38, 2.17], [7.41, 11.1, 6.58], [10.01, 8.44, 9.67], [4.42, 3.86, 5.47], [5.47, 5.56, 1.14], [4.38, 1.64, 9.88], [1.14, 5.77, 1.94], [6.34, 10.4, 4.2], [11.15, 1.83, 11.29], [11.11, 5.22, 6.2], [10.35, 7.53, 5.44], [1.87, 8.19, 2.7], [9.71, 5.17, 0.84], [0.52, 0.25, 8.22], [8.61, 7.11, 3.43], [5.16, 2.9, 0.67], [2.98, 3.92, 8.88], [1.44, 0.41, 0.8], [3.01, 2.04, 2.17], [9.68, 2.8, 3.27], [2.3, 0.2, 9.99], [1.14, 6.43, 4.36], [8.43, 8.1, 7.73], [4.36, 10.31, 9.91], [6.64, 10.8, 10.86], [6.01, 6.31, 10.06], [0.05, 1.19, 4.1], [0.49, 4.47, 11.25], [6.27, 5.47, 4.37], [0.17, 9.6, 1.22], [9.64, 4.39, 7.9], [0.7, 2.66, 9.21]], "Ta": [[10.25, 0.33, 1.96], [5.5, 0.26, 8.11], [2.6, 1.99, 4.65], [1.05, 11.17, 5.87], [0.55, 5.14, 8.92], [1.35, 7.25, 6.72], [9.66, 3.47, 10.25], [10.89, 9.26, 7.43], [10.75, 8.4, 3.1], [5.18, 2.98, 7.81]]}}, "density": {"method": "The volume that VASP's r²SCAN gave after the learned potential's quench.", "known_error": "Against 31 measured amorphous metals it was 3% high on average, and its root-mean-square error in a change was 9%.", "g_per_cm3": 12.3}, "resistivity": {"method": "Calculated by the Kubo–Greenwood formula, in r²SCAN without spin, by our plane-wave PAW DFT code, at 500 eV on a shifted 3×3×3 mesh. The formula's delta function is broadened to a half-width of 0.1 eV at 1/e of its height. The conductivity is averaged over the axes. The structure is VASP's relaxed one, with no thermal motion, so the temperature enters only by the Fermi function. Spin–orbit coupling, localisation beyond the cell, and a real sample's impurities, voids and surfaces are left out.", "known_error": "It narrowly missed our bar on 93 measured amorphous metals with under 40% of Mn, Fe and Co. It was about 10% low on average, and the root-mean-square error of the logarithm was 26% (32% among films), against 53% for one constant. By a split made afterwards, the 71 that are based on transition metals give 21% against 28%, with 83% of clearly different pairs in the right order, where our bar is 85%. All ten that measure over 300 µΩ cm came out at 0.4 to 0.7 of that. Only one of the 93 held nitrogen, and none was a boride or phosphide of an early transition metal.", "at_300_k_microohm_cm": 173.0, "at_other_broadenings_microohm_cm": {"0.05 eV": 169.0, "0.2 eV": 172.0, "0.4 eV": 169.0}, "notes_on_the_results": {"cautions": ["Among the checked alloys that were calculated at 100 to 200 µΩ cm, one constant did as well as this method (22%), so a small difference from another such alloy may not be real."]}}, "density_of_states": {"method": "Our sums over the same levels, in r²SCAN without spin, by our plane-wave PAW DFT code, each broadened by exp(−x²/s²) with s = 0.15 eV, and counting both spins.", "known_error": "It wasn't checked against measurements. A measured Sommerfeld coefficient is larger than the bare one, by the electrons' coupling to vibrations and spins.", "at_the_fermi_level_per_ev_and_atom": 0.71}, "run_times": ["r²SCAN ground state and Kubo–Greenwood sums in our DFT code (102 atoms): 439 s on 16 vCPUs (AMD EPYC)."]}